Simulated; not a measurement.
{"formula": "Tl3PbBr5", "space_group": "P4_1", "property": "spin–orbit splittings at the band edges", "method": {"name": "r²SCAN with spin–orbit coupling", "program": "dft", "known_error": "In our tests on 11 semiconductors with no atom heavier than tellurium, r²SCAN's split-off energies were typically 5% under the measured ones (in Carrier and Wei, arXiv:cond-mat/0403409), while its gaps are usually too narrow, and its spin splittings have had only one test against measurement (Sakano et al., arXiv:1205.3005)."}, "notes": ["The bands, and so the gap, were made self-consistent with spin–orbit coupling, with no atom moved.", "The ground state's gap with the coupling is from another run, whose band edges were sought in another way.", "Coordinates of k are in the reciprocal axes of the conventional cell.", "The remaining notes are on the crystal's structure and ground state.", "A real form can lie above another if it is made at high pressure or temperature. DFT can also misrank two forms, as r²SCAN puts rutile above anatase, and hcp Co above bcc.", "Without spin–orbit coupling, the gap in r²SCAN+rVV10 of a halide of Tl or Pb is typically about 10% too narrow.", "With spin–orbit coupling a gap in r²SCAN+rVV10 is usually too narrow, so it needn't be nearer the real one than the gap without."], "caution": "The crystal's structure or ground state is in some doubt; see the notes after the results.", "structure": {"cell": {"a": 8.702, "c": 15.297}, "sites": [["Tl", "4a", -0.0037, 0.1846, 0], ["Tl", "4a", 0.1216, 0.3127, 0.5833], ["Tl", "4a", 0.1805, 0.3611, 0.2652], ["Pb", "4a", 0.3025, 0.4941, 0.8457], ["Br", "4a", 0.011, 0.3336, 0.7996], ["Br", "4a", 0.0238, 0.8225, 0.9032], ["Br", "4a", 0.1738, 0.6519, 0.6725], ["Br", "4a", 0.1917, 0.4906, 0.0521], ["Br", "4a", 0.3607, 0.5139, 0.4547]], "relaxed_in": "r²SCAN+rVV10", "starting_structure": "a calculated one from the Materials Project"}, "values": {"r²SCAN_gap_without_the_coupling_eV": 3.14, "r²SCAN_gap_with_the_coupling_eV": 2.52, "valence_top_at": "near k = (0.42, 0.37, 0)", "conduction_bottom_at": "near k = (0.31, 0.4, 0)", "valence_spin_splitting_meV": 13, "conduction_spin_splitting_meV": 76, "conduction_spin_splitting_coefficient_α_eV_Å": 0.3}, "ground_state": {"method": "r²SCAN+rVV10", "program": "dft", "energy_above_hull_meV_per_atom": 7, "magnetic_order": "none"}, "notes_on_the_results": {"notes": ["Without the coupling, neither edge is a threefold level that lies clear of the other bands, so no split-off energy is given.", "Spins at the valence edge: the band's two branches lie 13 meV apart. The edge lies 0.108 Å⁻¹ from M, where time reversal makes them meet, and 7.4 meV higher than the band there. Near M they part by 2αk, with α of 0.20 eV Å along [0 0 1] and next to nothing across it. But the edge lies in a direction in which they part far less, so it has been moved by something else, and no linear coefficient describes it.", "Spins at the conduction edge: the band's two branches lie 76 meV apart. The edge lies 0.155 Å⁻¹ from M, where time reversal makes them meet, and 37 meV lower than the band there. Near M they part by 2αk, with a linear coefficient α of 0.30 eV Å in every direction. The spins mix Rashba's pattern with a radial one. Their component along any one axis makes up at most 50% of their squared length, with each direction of k weighted by its splitting squared. But the spin–orbit field that splits the branches keeps less to one axis than the spins do, since they follow it more fully along some axes than along others. The field's share, which is the largest α² over the sum of α² along α's three principal axes, is 34%, and counts as the overall share. Rashba's pattern makes up 64% of the spins' squared length, with the same weights.", "The remaining notes are on the crystal's structure and ground state.", "The crystal lies 7 meV per atom above another structure of this formula, a measured one (COD 1527625) in space group P2_12_12_1.", "The ground state's band edges weren't searched for again with spin–orbit coupling, so its gap with that may be too wide."]}, "run_times": {"this_property": ["r²SCAN single point (36 atoms, 8 k-points): 35 s on 4 vCPUs (Intel Xeon).", "r²SCAN single point (36 atoms, 36 k-points): 18 s on 16 vCPUs (Intel Xeon).", "r²SCAN single point with band energies, 2 runs (36 atoms, 8 k-points): 57 s (bands at 26 k-points) and 67 s (bands at 53 k-points) on 16 vCPUs (Intel Xeon).", "r²SCAN+SOC single point with band energies (36 atoms, 8 k-points, with a search for the band edges over many further k-points): 7.3 min on 16 vCPUs (Intel Xeon).", "Together these used 2.6 vCPU-hours."]}}